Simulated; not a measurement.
{"material": "GaGeTe on PtSeS", "family": "stacked monolayers of unlike semiconductors", "design": {"first": "PtSeS", "second": "GaGeTe"}, "what": "The band offsets of one monolayer on another. The barrier for an electron is the second sheet's conduction edge less the first's, and for a hole the first's valence edge less the second's. Where a sheet's two faces are of different elements, the one named last faces the other sheet. A polar sheet's free structure may be given either way up. No sheet's stability was tested. Structures are Cartesian, in Å.", "method": "Each free sheet is relaxed in r²SCAN+rVV10 within its structure type, after a rough relaxation in PBEsol. Its band edges against the vacuum are HSE06's, with r²SCAN's shift by spin–orbit coupling. A slightly strained common cell, relaxed in r²SCAN+rVV10, adds the dipole that joining makes. It stands for a twisted or incommensurate stack, on which the spacing and binding depend. The sheets' mixing of states and screening of each other are left out, as are excitons, and an alloy is one ordered cell. All is in VASP, without spin polarisation.", "check_against_measurements": {"summary": "No barrier for electrons was scored against a measurement in this family. Five between dichalcogenides of Mo, W or Pt were missed by 0.07 eV on average (Baranowski 2017, Li 2021, Catanzaro 2023, Zhao 2024, Zhang 2025). The one that was found for another sheet, from MoS₂ into BN, is converted from two measurements for holes that disagree (Xing 2020, Huberich 2026), and the calculation is 1.3 eV under their mean. The barrier for holes failed its check, mostly through doubtful measurements that it missed by up to 2.8 eV, as from WSe₂ into SnS₂ (Zribi 2019). It was 0.4 to 0.5 eV too small into BN from three dichalcogenides (Ulstrup 2019, Sushko 2020, Magorrian 2022), and 0.4 too large from MoSe₂ into PbI₂ (Xiao 2020). From WS₂ into GaS it is 0.97 eV, against 0.58 for stoichiometric GaS and 0.92 for a sulphur-poor film (Lu 2021). The least change below is a guess from those misses. No binding energy was checked.", "properties": {"barrier for electrons": {"bar": "unchecked", "least_change_taken_as_resolved": "0.6 eV"}}, "failed": {"barrier for holes": "an error in a change of 1.12 eV, against a bar of 0.35 and 1.07 for predicting no change, mostly through three doubtful measurements among nine"}}, "first": {"name": "PtSeS", "formula": "PtSeS", "structure_type": "octahedra, like CdI₂", "edges_against_the_facing_vacuum_eV": {"r2SCAN": {"valence": -6.623, "conduction": -4.838}, "HSE06": {"valence": -6.923, "conduction": -4.655}, "HSE06_with_spin_orbit_shift": {"valence": -6.786, "conduction": -4.675}}, "edges_in_this_cell's_zone": ["Γ", "0.45 Å⁻¹ from Γ"], "gap_eV": 2.111, "least_direct_gap_eV": 2.29, "vacuum_rise_from_far_to_facing_side_eV": 0.744, "before_relaxing": {"symbols": ["S", "Pt", "Se"], "cell": [[3.4463, 0.0, 0.0], [-1.72315, 2.984583, 0.0], [0.0, 0.0, 16.970596]], "positions": [[-0.0, 1.989722, 7.0], [0.0, 0.0, 8.359818], [1.72315, 0.994861, 9.970596]]}, "relaxed": {"symbols": ["S", "Pt", "Se"], "cell": [[3.606292, 0.0, 0.0], [-1.803146, 3.12314, 0.0], [0.0, 0.0, 16.576884]], "positions": [[-0.0, 2.082093, 7.0], [-0.0, 0.0, 8.224162], [1.803146, 1.041047, 9.576884]]}}, "second": {"name": "GaGeTe", "formula": "GaGeTe", "structure_type": "a honeycomb of Ge between two of GaTe", "edges_against_the_facing_vacuum_eV": {"r2SCAN": {"valence": -5.167, "conduction": -3.912}, "HSE06": {"valence": -5.391, "conduction": -3.722}, "HSE06_with_spin_orbit_shift": {"valence": -5.299, "conduction": -3.714}}, "edges_in_this_cell's_zone": ["0.07 Å⁻¹ from Γ", "Γ"], "gap_eV": 1.585, "least_direct_gap_eV": 1.588, "vacuum_rise_from_far_to_facing_side_eV": 0.0, "before_relaxing": {"symbols": ["Ga", "Ge", "Te", "Ge", "Ga", "Te"], "cell": [[4.131088, 0.0, 0.0], [-2.065544, 3.577627, 0.0], [0.0, 0.0, 22.272338]], "positions": [[0.0, 0.0, 14.005395], [0.0, 0.0, 11.530852], [0.0, 2.385085, 15.272338], [2.065544, 1.192542, 10.741486], [2.065544, 1.192542, 8.266943], [0.0, 2.385085, 7.0]]}, "relaxed": {"symbols": ["Ga", "Ge", "Te", "Ge", "Ga", "Te"], "cell": [[4.049257, 0.0, 0.0], [-2.024629, 3.50676, 0.0], [0.0, 0.0, 22.171237]], "positions": [[0.0, 0.0, 13.910005], [0.0, 0.0, 11.484491], [0.0, 2.33784, 15.171237], [2.024629, 1.16892, 10.686745], [2.024629, 1.16892, 8.261232], [0.0, 2.33784, 7.0]]}}, "alignment": "type II, with electrons in PtSeS and holes in GaGeTe, 0.85 eV apart", "barriers_from_first_into_second_eV": {"electron": 0.732, "hole": -1.258}, "stack": {"principal_strains": [[-0.0137, -0.0137], [0.0143, 0.0143]], "spacing_A": 3.588, "rigid_binding_meV_per_A2": 13.69, "rise_of_second_sheet_by_the_dipole_eV": -0.229, "before_relaxing": {"symbols": ["S", "Pt", "Se", "S", "Pt", "Se", "S", "Pt", "Se", "S", "Pt", "Se", "Ga", "Ge", "Te", "Ge", "Ga", "Te", "Ga", "Ge", "Te", "Ge", "Ga", "Te", "Ga", "Ge", "Te", "Ge", "Ga", "Te"], "cell": [[7.113748, 0.0, 0.0], [-3.556875, 6.160686, 0.0], [0.0, 0.0, 28.240121]], "positions": [[-0.0, 2.053562, 9.576884], [0.0, 0.0, 8.352722], [1.778437, 1.026781, 7.0], [-1.778438, 5.133905, 9.576884], [-1.778437, 3.080343, 8.352722], [-0.0, 4.107124, 7.0], [3.556874, 2.053562, 9.576884], [3.556874, 0.0, 8.352722], [5.335311, 1.026781, 7.0], [1.778437, 5.133905, 9.576884], [1.778437, 3.080343, 8.352722], [3.556874, 4.107124, 7.0], [0.31, 4.277124, 14.330116], [0.31, 4.277124, 16.75563], [1.495624, 2.223562, 13.068884], [-0.875625, 2.223562, 17.553376], [-0.875625, 2.223562, 19.978889], [1.495624, 2.223562, 21.240121], [3.866874, 2.223562, 14.330116], [3.866874, 2.223562, 16.75563], [5.052498, 0.17, 13.068884], [2.681249, 0.17, 17.553376], [2.681249, 0.17, 19.978889], [5.052498, 0.17, 21.240121], [0.31, 0.17, 14.330116], [0.31, 0.17, 16.75563], [-2.06125, 4.277124, 13.068884], [2.681248, 4.277124, 17.553376], [2.681248, 4.277124, 19.978889], [-2.06125, 4.277124, 21.240121]]}, "relaxed": {"symbols": ["S", "Pt", "Se", "S", "Pt", "Se", "S", "Pt", "Se", "S", "Pt", "Se", "Ga", "Ge", "Te", "Ge", "Ga", "Te", "Ga", "Ge", "Te", "Ge", "Ga", "Te", "Ga", "Ge", "Te", "Ge", "Ga", "Te"], "cell": [[7.113748, 0.0, 0.0], [-3.556875, 6.160686, 0.0], [0.0, 0.0, 28.352243]], "positions": [[-0.007194, 2.054661, 9.633782], [-0.000742, 0.000237, 8.383921], [1.778779, 1.021876, 7.000831], [-1.774338, 5.143508, 9.626054], [-1.77905, 3.08199, 8.384926], [0.000961, 4.107235, 7.001884], [3.558397, 2.054358, 9.637792], [3.559227, 0.001224, 8.383258], [5.337499, 1.031115, 7.0], [1.780225, 5.122855, 9.630718], [1.777991, 3.077343, 8.384512], [3.553597, 4.107509, 7.001697], [0.311757, 4.275296, 14.457813], [0.310551, 4.277852, 16.895225], [1.502526, 2.22358, 13.213746], [-0.87763, 2.223438, 17.680245], [-0.867948, 2.226031, 20.11131], [1.49808, 2.223455, 21.350951], [3.864992, 2.224062, 14.461873], [3.865854, 2.221896, 16.894095], [5.049011, 0.179414, 13.218856], [2.682033, 0.171118, 17.681229], [2.676387, 0.163779, 20.11174], [5.051311, 0.172648, 21.349611], [0.309039, 0.170754, 14.457585], [0.310402, 0.170341, 16.894721], [-2.065361, 4.266945, 13.226994], [2.682411, 4.275322, 17.680848], [2.679178, 4.28305, 20.111568], [-2.06234, 4.274655, 21.352243]]}}, "run_times": ["r²SCAN+rVV10 relaxation of a free sheet in VASP, on 9×9 k-points (3 atoms): 334 s on 16 vCPUs (Intel Xeon).", "r²SCAN and HSE06 bands of a free sheet in VASP, on 18×18 k-points (3 atoms): 274 s on 16 vCPUs (AMD EPYC).", "r²SCAN bands of a free sheet with spin–orbit coupling in VASP, on 36×36 k-points (3 atoms): 374 s on 16 vCPUs (Intel Xeon).", "r²SCAN+rVV10 relaxation of a free sheet in VASP, on 8×8 k-points (6 atoms): 556 s on 16 vCPUs (AMD EPYC).", "r²SCAN and HSE06 bands of a free sheet in VASP, on 12×12 k-points (6 atoms): 1,013 s on 16 vCPUs (AMD EPYC).", "r²SCAN bands of a free sheet with spin–orbit coupling in VASP, on 24×24 k-points (6 atoms): 362 s on 16 vCPUs (AMD EPYC).", "r²SCAN+rVV10 search for the stack's spacing in VASP, on 3×3 k-points (30 atoms): 1,312 s on 16 vCPUs (AMD EPYC).", "r²SCAN+rVV10 relaxation of the stack in VASP, on 3×3 k-points (30 atoms): 974 s on 16 vCPUs (AMD EPYC).", "r²SCAN+rVV10 energy and dipole of the stack in VASP, on 3×3 k-points (30 atoms): 299 s on 16 vCPUs (AMD EPYC).", "r²SCAN+rVV10 energy and dipole of the stack's lower sheet in VASP, on 3×3 k-points (12 atoms): 157 s on 16 vCPUs (AMD EPYC).", "r²SCAN+rVV10 energy and dipole of the stack's upper sheet in VASP, on 3×3 k-points (18 atoms): 415 s on 16 vCPUs (AMD EPYC)."]}